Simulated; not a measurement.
{"formula": "In2O3", "space_group": "Ia-3", "property": "point defect", "of": {"defect": "Ca on In's site", "site": ["In", "24d", 0.2839, 0, 0.25]}, "method": {"name": "DD-RSH-CAM supercell at one k-point, with the atoms relaxed from where r²SCAN left them after a search in PBEsol, and corrected for its size, with r²SCAN's changes of energy in a larger supercell of 160 atoms", "program": "VASP 6.6.1, with our DFT code for the band gap and the permittivities, and pydefect 0.10.1 for the correction", "known_error": "Four deep acceptors' levels were 0.4 to 1.2 eV deeper than measured; those tests had no larger supercell and no relaxation in the hybrid. This method failed a later check on impurities of many sorts, though it would have passed without the cases in Ge. It missed 6 of 24 measured levels, and we allowed at most a fifth. With each missed one put at a band edge, it was off by 19% of the gap on average, and a guess of mid-gap by 28%. That leaves out 82 more, which it hadn't settled or hadn't been run for. Of the 17 in hosts other than Ge it missed 3, and was off by 14%, against that guess's 25%."}, "notes": ["This Ca has no valence electron left to give once the defect's charge is −1, so at +1 the further holes are on the host's atoms. Only the nearest neighbours are listed, so longer bonds may be left out. An element's sites are numbered in the order in which the structure lists them.", "In our tests on nine oxides of Zn, Cd or main-group metals, DD-RSH-CAM's gap was always wider than the measured one, by 0.7 eV on average. So this gap may be too wide, and levels may lie nearer one edge or both than is given.", "The remaining notes are on the crystal's structure and ground state.", "The gap of an oxide of Zn, Cd, In or tetravalent Sn in r²SCAN is often half the real one."], "caution": "Some of these results are doubtful; see the notes after them.", "structure": {"cell": {"a": 10.158}, "sites": [["In", "8a", 0, 0, 0], ["In", "24d", 0.2839, 0, 0.25], ["O", "48e", 0.0954, 0.1402, 0.6321]], "relaxed_in": "r²SCAN", "starting_structure": "a measured one from the Crystallography Open Database"}, "values": {"host_band_gap_eV": 3.7, "stable_charges": null, "transition_levels": [{"charges": "+1/-1", "above_valence_band_eV": null, "below_conduction_band_eV": null}]}, "ground_state": {"method": "r²SCAN", "program": "our DFT code", "energy_above_hull_meV_per_atom": 0, "magnetic_order": "none"}, "notes_on_the_results": {"notes": ["Charges from +1 to −1 were calculated, in a supercell of 80 atoms whose images lie 10.2 Å apart. There, at one mean-value k-point, away from Γ, VASP relaxed 39 defect structures with PBEsol, and then, with r²SCAN, the best at each charge that the defect held. A relaxation stops, often at its first step in the second functional, once it is predicted to gain under 4 meV more in the first or 8 meV in the second, and that gain is counted. One that runs out of steps may have up to 50 meV left. The size correction (after Kumagai and Oba) uses a static permittivity of 10.5. Each of two sites of In had its own search through the charges. The numbers here are for the site In2, on which the defect costs least in r²SCAN, to within 0.05 eV, at a charge of 0.", "VASP then relaxed the perfect cell and four of the defect's structures in DD-RSH-CAM, on the same lattice. The perfect cell's atoms moved by up to 0.02 Å, which gained 0.05 eV, and the defect's structures were given the same moves beforehand. The valence-band top is the perfect cell's highest level, moved by r²SCAN's step from its k-point to the true top. The gap of 3.70 eV is DD-RSH-CAM's by our DFT code on r²SCAN's structure, plus the 0.01 eV by which relaxing widened it at the cell's k-point. DD-RSH-CAM's share of exact exchange falls from 100% at short range to 23% at long range, which is the inverse of the crystal's electronic permittivity, and is half way between at 0.3 Å.", "The study in r²SCAN has these doubts. At a charge of +1, but for the move of the valence-band top to HSE06's, holes are bound hardly more deeply than in the perfect crystal, if at all, and may lie on the host. So that charge isn't counted. Whether a charge more positive than −1 is stable isn't known, since that turns on an energy that this method can't give. The hybrid started only from its structures, so a level beside a charge of +1 isn't settled here either.", "With r²SCAN, VASP also relaxed the states that are stable or nearly so in a larger supercell, of 160 atoms whose images lie 14.4 Å apart, and corrected them likewise. That changed their energies by −0.02 eV at +1, +0.05 eV at 0 and −0.01 eV at −1. DD-RSH-CAM wasn't run in that cell, and its energies at those charges are given the same changes.", "As the Fermi level rises through the gap, the defect's charge seems to go from +1 to −1. (+1/−1) isn't settled, and came out 1.82 eV above the valence-band top and 1.88 eV below the conduction-band bottom. It takes more than one electron at once (negative U), and there the charge 0 lies 0.14 eV higher.", "Counting from the valence-band top, the study from r²SCAN's energies, in HSE06's gap of 2.6 eV, has (+1/−1) at 0.88 eV. That puts (+1/−1) 1.72 eV below HSE06's conduction-band bottom. Not all of that study's levels are settled.", "At a charge of −1, it has 6 O at 2.25 to 2.35 Å, where In had 6 O at 2.14 to 2.21 Å. At a charge of +1, it has 6 O at 2.24 to 2.30 Å, where In had 6 O at 2.14 to 2.21 Å, and 2 O atoms have moved 0.8 to 0.9 Å off their sites, and two O have formed a bond of 1.48 Å.", "The defect's own relaxation in DD-RSH-CAM gained 0.10 eV at +1, 0.10 eV at 0 and 0.01 eV at −1.", "The following capture's numbers are only for information, and aren't settled, since one of its two states isn't counted as stable. At a charge of 0 the defect can capture an electron from the conduction-band bottom, which frees 2.02 eV. The atoms then move, by 3.3 amu^½ Å in mass-weighted distance, and give 1.34 eV to phonons, so the emission peaks at 0.68 eV. Of that relaxation, 0.25 eV is the correction for the cell's size, mostly for the ions' polarisation beyond it. The motion and its forces are only those within the cell. By the forces that set off that motion, the phonons' mean energy is 46 meV, and so the Huang–Rhys factor is 29. That makes the band 0.58 eV wide at half its height in the cold, and 0.69 eV at 300 K. The two states' parabolas cross 0.09 eV up, which is the classical barrier to capture without light. Any error in DD-RSH-CAM's gap passes into these energies. This capture is at the level (0/−1), 1.68 eV above the valence-band top and 2.02 eV below the conduction-band bottom. That isn't among the levels above, since the state at a charge of 0 misses being stable by 0.14 eV where it comes nearest. In that state, with one unpaired electron and 82% of the atoms' spin on one O, it has 6 O at 2.18 to 2.58 Å, where In had 6 O at 2.14 to 2.21 Å.", "The levels on the other site are only for information, and are from r²SCAN's energies in the first supercell, counted from HSE06's valence-band top. On In1 it costs 0.02 eV less in mid-gap, and has (+1/0) unsettled at 0.04 eV; (0/−1) at 0.91 eV.", "This defect has settled charges or levels only in r²SCAN, so no other functional confirms them.", "Across a series of dopants on In's site in this crystal, r²SCAN and HSE06 mostly agree on the trend of the levels that both give as values. Among 13 dopants, 40 pairs of those levels have the same charges and lie at least 5% of the gap apart in some functional, and both put 38 of these pairs in the same order. That leaves out any level that one of them doesn't settle, on which they may agree less. On whether a dopant can turn positive, negative, both or neither anywhere in the gap, they agree for 12 of the 14 whose stable charges both give. DD-RSH-CAM has too few of those levels to be compared."]}, "run_times": {"this_property": ["Our DFT code, r²SCAN DFPT permittivity and Born charges with their ground state (40 atoms, 3×3×3 k-mesh, further k-points of its own for the field's response): 66 s on 16 vCPUs (AMD EPYC).", "Our DFT code, RPA@r²SCAN dielectric matrix at one q-point with its ground state (40 atoms, 1 k-point, 2,186 empty bands, 100 eV screening cutoff): 75 s on 16 vCPUs (AMD EPYC).", "Our DFT code, DD-RSH-CAM single point (40 atoms, 3×3×3 k-mesh): 2.2 min on 16 vCPUs (AMD EPYC).", "Our DFT code, DD-RSH-CAM's screened stand-in single point with band energies (40 atoms, 3×3×3 k-mesh, bands at 4 k-points): 3.5 min on 32 vCPUs (AMD EPYC).", "Our DFT code, r²SCAN single point (40 atoms, 3×3×3 k-mesh): 7 s on 4 vCPUs (AMD EPYC).", "Our DFT code, HSE06 single point with band energies (40 atoms, 3×3×3 k-mesh, bands at 4 k-points): 1.7 min on 32 vCPUs (AMD EPYC).", "Our DFT code, r²SCAN single point with band energies (40 atoms, 32 k-points, bands at 4 k-points): 18 s on 4 vCPUs (AMD EPYC).", "Our DFT code, r²SCAN DFPT Γ-point phonons, permittivity and Born charges with their ground state (40 atoms, 3×3×3 k-mesh, further k-points of its own for the field's response): 2.6 min on 16 vCPUs (AMD EPYC).", "pydefect, finite-size charge corrections, 57 runs: 2 to 6 s each on 4 vCPUs, summing to 2.5 min.", "Its runs, timed or not, include those on the perfect crystal, and the semilocal search for the defect's structures."]}}